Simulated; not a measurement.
{"formula": "Ni2Pt", "space_group": "C2/m", "property": "surface energy and work function", "of": {"face": "(1 1 -2)", "termination": "Ni2Pt, with Ni2Pt at 2.12 Å beneath it as cut"}, "method": {"name": "r²SCAN on a slab", "program": "dft", "known_error": "In our r²SCAN tests on four faces of Fe and Ni, work functions were 0.25 to 1.0 eV too low, and Fe's mean surface energy matched measurement; other magnets' are untested."}, "notes": ["The slab was started in the crystal's magnetic order, and no other was tried at the face.", "The surface stress is rough: in our test on one face of a metal, it went from 0.8 to 1.9 N/m with the mesh and the thickness.", "The moments are sizes, for each element's outermost atoms, however deep those lie. Each is within a sphere whose radius is about 0.4 of its atom's shortest bond, so a change in that bond at the face changes the value by that alone.", "The cut breaks 28.6 Ni–Pt (2.53 to 2.64 Å), 20.1 Ni–Ni (2.58 to 2.63 Å) and 2.9 Pt–Pt (2.72 Å) bonds per nm², for the two new faces together.", "The slab is bare and stoichiometric. A learned potential (PET-OMat) chose its cut and starting positions, from which r²SCAN relaxed it. A reconstruction may have been missed, and no other thickness was tried.", "The values leave out spin–orbit coupling.", "The remaining notes are on the crystal's structure and ground state.", "r²SCAN can give a metal moments that are too large, or that the real one lacks, and can choose the wrong order."], "structure": {"cell": {"a": 8.098, "b": 3.696, "c": 5.171, "beta": 107.14}, "sites": [["Ni", "2a", 0, 0, 0], ["Ni", "2c", 0, 0, 0.5], ["Ni", "4i", 0.3316, 0, 0.1641], ["Pt", "4i", 0.34, 0, 0.6791]], "relaxed_in": "r²SCAN", "starting_structure": "a calculated one from the Alexandria database", "slab": {"atoms": 30, "thickness_A": 10.6, "surface_cell": {"a": 4.45, "b": 7.84, "gamma": 90.0}}}, "values": {"surface_energy_J_per_m2": 1.81, "work_function_eV": 4.96, "tensile_surface_stress_averaged_over_directions_N_per_m": 2.3, "outer_atoms_move_out_from_slab_middle_A": {"Pt": 0.01, "Ni": -0.03}, "moment_within_spheres_of_topmost_atoms_μB": {"Pt": 0.34, "Ni": 1.0}, "their_moment_within_spheres_in_the_crystal_μB": {"Pt": 0.38, "Ni": 0.92}}, "ground_state": {"method": "r²SCAN", "program": "dft", "energy_above_hull_meV_per_atom": 9, "magnetic_order": "ferromagnetic"}, "run_times": {"this_property": ["The learned potential PET-OMat, first guess at the structure, which DFT may not use (6 atoms): 11 s on 4 vCPUs (AMD EPYC).", "The learned potential PET-OMat, screening and relaxations of candidate slabs, 3 runs (at most 96 atoms): from 22 s (1 face) to 2.6 min (15 faces) on 16 vCPUs, summing to 3.5 min.", "r²SCAN relaxation in a fixed cell, 6 runs (spin-polarised, cell with vacuum): from 30 s (18 atoms, 70 k-points, 4 steps) to 6.8 min (36 atoms, 35 k-points, 4 steps) on 16 vCPUs, summing to 23 min.", "r²SCAN single point, 11 runs (spin-polarised): from 27 s (6 atoms, 3,150 k-points) to 5.6 min (36 atoms, 104 k-points, cell with vacuum) on 16 vCPUs, summing to 23 min.", "Together these used 13 vCPU-hours.", "These runs were for 6 cuts of its faces together."]}}